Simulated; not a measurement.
{"formula": "Ba2Ag5Ge3", "space_group": "P-4m2", "property": "plasma frequency and Fermi velocity", "method": {"name": "r²SCAN", "program": "The DFT code and BoltzTraP2 26.3.1", "known_error": "In our tests on 28 metals, its plasma frequencies missed the measured ones by 13% in the median and were mostly too high, most of all in the magnets Fe and FeSn, at 1.7 and 2.6 times the measured."}, "notes": ["BoltzTraP2 interpolated the bands from 228 irreducible k-points. The sums over the Fermi surface are at 300 K, without spin–orbit coupling. The plasma frequency is Drude's, unscreened. All electrons are taken to have one mean free path λ, which isn't calculated. Correlations that make electrons heavier are left out."], "values": {"plasma_frequency_eV": 3.58, "rms_fermi_velocity_1e5_m_per_s": 5.79, "resistivity_times_mean_free_path_1e-16_ohm_m2": 24.3, "lowest_plasma_frequency_eV": 1.61, "highest_plasma_frequency_eV": 4.23, "resistivity_times_mean_free_path_along_best_axis_1e-16_ohm_m2": 17.8, "resistivity_times_mean_free_path_along_worst_axis_1e-16_ohm_m2": 91.8}, "structure": {"cell": {"a": 4.742, "c": 10.673}, "sites": [["Ba", "2g", 0, 0.5, 0.2582], ["Ag", "1a", 0, 0, 0], ["Ag", "1b", 0.5, 0.5, 0], ["Ag", "1c", 0.5, 0.5, 0.5], ["Ag", "2g", 0, 0.5, 0.8657], ["Ge", "1d", 0, 0, 0.5], ["Ge", "2g", 0, 0.5, 0.6223]], "relaxed_in": "r²SCAN", "starting_structure": "a calculated one from the Alexandria database"}, "ground_state": {"method": "r²SCAN", "program": "dft", "energy_above_hull_meV_per_atom": 126, "magnetic_order": "none"}, "notes_on_the_results": {"notes": ["The plasma frequency is 4.23 eV in the ab plane and 1.61 along c, with a root mean square of 3.58. On their own k-mesh, these sums have 0.35 states per eV and atom at the Fermi level.", "The resistivity times λ is 17.8 × 10⁻¹⁶ Ω m² in the ab plane and 91.8 along c, with a harmonic mean of 24.3."]}, "run_times": {"this_property": ["r²SCAN single point with band energies (10 atoms, 196 k-points, bands at 40 k-points): 42 s on 4 vCPUs (Intel Xeon).", "r²SCAN single point with band energies, 4 runs (10 atoms, 196 k-points): from 33 s (bands at 98 k-points) to 74 s (bands at 320 k-points) on 16 vCPUs (Intel Xeon), summing to 3.5 min.", "BoltzTraP2, band interpolation and Boltzmann transport, 3 runs (10 atoms, 4 bands): from 4 s (40 irreducible k-points) to 8 s (228 irreducible k-points) on 4 vCPUs (Intel Xeon), summing to 16 s.", "Together these used 59 vCPU-minutes."]}}